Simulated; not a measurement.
{"series": "Ions by the loss of NHtBu from Sn(NHtBu)X3, in the gas", "what_changes": "the ligand X", "about": "These values are gathered from the members' own records, and the series may have further members that aren't given here. A pair of members is compared in the methods that have both. The methods disagree on it if two put it in opposite orders, each by more than any stated margin, and it's otherwise too close to tell if one is within that margin. Signs are counted likewise. A percentage is null where the mean size is within the margin. Agreement between methods doesn't show that they're right.", "quantities": [{"quantity": "the threshold at 0 K of dissociative attachment, with the electron on what is lost, in eV", "methods_and_checks": ["A threshold is the least energy that an electron has to bring for the parts at rest, with no barrier or resonance calculated, and a negative one means that the step gives out energy. Single points in PySCF, in a triple-zeta basis with diffuse functions (quadruple zeta for CCSD(T)), on ωB97X-D3(BJ) structures, with a shared spin–orbit shift and, unless the value is vertical, zero-point energy. A member may never have been made. Each ion has the lowest form that any start reached. Other isomers weren't searched for, and may lie lower. Thresholds of attachment aren't checked against measurements."], "members": [{"member": "e⁻ + SnH3(NHtBu) → SnH3 + NHtBu⁻ (X = H)", "ωB97M-V": 2.14, "PBE0-D3(BJ)": 2.14, "r²SCAN-D4": 1.98, "B2GP-PLYP-D3(BJ)": 2.2, "CCSD(T)": 2.15}, {"member": "e⁻ + SnMe3(NHtBu) → SnMe3 + NHtBu⁻ (X = Me)", "ωB97M-V": 2.34, "PBE0-D3(BJ)": 2.31, "r²SCAN-D4": 2.15, "B2GP-PLYP-D3(BJ)": 2.36}, {"member": "e⁻ + SnCl3(NHtBu) → SnCl3 + NHtBu⁻ (X = Cl)", "ωB97M-V": 2.16, "PBE0-D3(BJ)": 2.12, "r²SCAN-D4": 1.95, "B2GP-PLYP-D3(BJ)": 2.19}], "agreement": {"margin": 0.05, "all methods": {"on_each_member's_sign": {"agree": 3, "disagree": 0}, "on_each_pair's_order": {"agree": 2, "disagree": 0, "too_close_to_tell": 1}}, "PBE0-D3(BJ) against ωB97M-V": {"on_each_member's_sign": {"agree": 3, "disagree": 0}, "on_each_pair's_order": {"agree": 2, "disagree": 0, "too_close_to_tell": 1}, "mean_difference": -0.0233, "mean_absolute_difference_as_percent_of_the_mean_size": 1.1, "mean_absolute_difference_in_changes_between_members_as_percent_of_their_mean_size": 20.0}, "r²SCAN-D4 against ωB97M-V": {"on_each_member's_sign": {"agree": 3, "disagree": 0}, "on_each_pair's_order": {"agree": 2, "disagree": 0, "too_close_to_tell": 1}, "mean_difference": -0.187, "mean_absolute_difference_as_percent_of_the_mean_size": 8.4, "mean_absolute_difference_in_changes_between_members_as_percent_of_their_mean_size": 25.0}, "B2GP-PLYP-D3(BJ) against ωB97M-V": {"on_each_member's_sign": {"agree": 3, "disagree": 0}, "on_each_pair's_order": {"agree": 2, "disagree": 0, "too_close_to_tell": 1}, "mean_difference": 0.0367, "mean_absolute_difference_as_percent_of_the_mean_size": 1.7, "mean_absolute_difference_in_changes_between_members_as_percent_of_their_mean_size": 20.0}}}, {"quantity": "the threshold at 0 K of dissociative ionisation, in eV", "methods_and_checks": ["A threshold is the least energy that an electron has to bring for the parts at rest, with no barrier or resonance calculated, and a negative one means that the step gives out energy. Single points in PySCF, in a triple-zeta basis with diffuse functions (quadruple zeta for CCSD(T)), on ωB97X-D3(BJ) structures, with a shared spin–orbit shift and, unless the value is vertical, zero-point energy. A member may never have been made. Each ion has the lowest form that any start reached. Other isomers weren't searched for, and may lie lower. The check that follows covers only the members that are marked as within it. On 16 measured thresholds of dissociative ionisation (of halomethanes, three hydrides and three carbonyls), ωB97M-V is off by a mean of 0.25 eV (2.1%), which passes the limit of 3% that was set beforehand, as do its trends."], "members": [{"member": "e⁻ + SnH3(NHtBu) → SnH3⁺ + NHtBu + 2 e⁻ (X = H)", "ωB97M-V": 10.44, "PBE0-D3(BJ)": 10.38, "r²SCAN-D4": 10.36, "B2GP-PLYP-D3(BJ)": 10.49, "CCSD(T)": 10.58}, {"member": "e⁻ + SnMe3(NHtBu) → SnMe3⁺ + NHtBu + 2 e⁻ (X = Me)", "ωB97M-V": 9.38, "PBE0-D3(BJ)": 9.21, "r²SCAN-D4": 9.18, "B2GP-PLYP-D3(BJ)": 9.38}, {"member": "e⁻ + SnCl3(NHtBu) → SnCl3⁺ + NHtBu + 2 e⁻ (X = Cl)", "ωB97M-V": 11.56, "PBE0-D3(BJ)": 11.43, "r²SCAN-D4": 11.36, "B2GP-PLYP-D3(BJ)": 11.6}], "agreement": {"margin": 0.05, "all methods": {"on_each_member's_sign": {"agree": 3, "disagree": 0}, "on_each_pair's_order": {"agree": 3, "disagree": 0}}, "PBE0-D3(BJ) against ωB97M-V": {"on_each_member's_sign": {"agree": 3, "disagree": 0}, "on_each_pair's_order": {"agree": 3, "disagree": 0}, "mean_difference": -0.12, "mean_absolute_difference_as_percent_of_the_mean_size": 1.1, "mean_absolute_difference_in_changes_between_members_as_percent_of_their_mean_size": 5.0}, "r²SCAN-D4 against ωB97M-V": {"on_each_member's_sign": {"agree": 3, "disagree": 0}, "on_each_pair's_order": {"agree": 3, "disagree": 0}, "mean_difference": -0.16, "mean_absolute_difference_as_percent_of_the_mean_size": 1.5, "mean_absolute_difference_in_changes_between_members_as_percent_of_their_mean_size": 5.5}, "B2GP-PLYP-D3(BJ) against ωB97M-V": {"on_each_member's_sign": {"agree": 3, "disagree": 0}, "on_each_pair's_order": {"agree": 3, "disagree": 0}, "mean_difference": 0.03, "mean_absolute_difference_as_percent_of_the_mean_size": 0.3, "mean_absolute_difference_in_changes_between_members_as_percent_of_their_mean_size": 2.3}}}, {"quantity": "the threshold at 0 K of dissociative attachment, with the electron on what remains, in eV", "methods_and_checks": ["A threshold is the least energy that an electron has to bring for the parts at rest, with no barrier or resonance calculated, and a negative one means that the step gives out energy. Single points in PySCF, in a triple-zeta basis with diffuse functions (quadruple zeta for CCSD(T)), on ωB97X-D3(BJ) structures, with a shared spin–orbit shift and, unless the value is vertical, zero-point energy. A member may never have been made. Each ion has the lowest form that any start reached. Other isomers weren't searched for, and may lie lower. Thresholds of attachment aren't checked against measurements."], "members": [{"member": "e⁻ + SnH3(NHtBu) → SnH3⁻ + NHtBu (X = H)", "ωB97M-V": 1.02, "PBE0-D3(BJ)": 0.92, "r²SCAN-D4": 0.77, "B2GP-PLYP-D3(BJ)": 1.1, "CCSD(T)": 1.07}, {"member": "e⁻ + SnMe3(NHtBu) → SnMe3⁻ + NHtBu (X = Me)", "ωB97M-V": 1.52, "PBE0-D3(BJ)": 1.44, "r²SCAN-D4": 1.27, "B2GP-PLYP-D3(BJ)": 1.53}, {"member": "e⁻ + SnCl3(NHtBu) → SnCl3⁻ + NHtBu (X = Cl)", "ωB97M-V": -1.2, "PBE0-D3(BJ)": -1.26, "r²SCAN-D4": -1.39, "B2GP-PLYP-D3(BJ)": -1.21}], "agreement": {"margin": 0.05, "all methods": {"on_each_member's_sign": {"agree": 3, "disagree": 0}, "on_each_pair's_order": {"agree": 3, "disagree": 0}}, "PBE0-D3(BJ) against ωB97M-V": {"on_each_member's_sign": {"agree": 3, "disagree": 0}, "on_each_pair's_order": {"agree": 3, "disagree": 0}, "mean_difference": -0.08, "mean_absolute_difference_as_percent_of_the_mean_size": 6.4, "mean_absolute_difference_in_changes_between_members_as_percent_of_their_mean_size": 1.5}, "r²SCAN-D4 against ωB97M-V": {"on_each_member's_sign": {"agree": 3, "disagree": 0}, "on_each_pair's_order": {"agree": 3, "disagree": 0}, "mean_difference": -0.23, "mean_absolute_difference_as_percent_of_the_mean_size": 18.4, "mean_absolute_difference_in_changes_between_members_as_percent_of_their_mean_size": 2.2}, "B2GP-PLYP-D3(BJ) against ωB97M-V": {"on_each_member's_sign": {"agree": 3, "disagree": 0}, "on_each_pair's_order": {"agree": 3, "disagree": 0}, "mean_difference": 0.0267, "mean_absolute_difference_as_percent_of_the_mean_size": 2.7, "mean_absolute_difference_in_changes_between_members_as_percent_of_their_mean_size": 3.3}}}]}